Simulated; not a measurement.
{"formula": "AgZn3GaS5", "space_group": "P1", "property": "point defect", "of": {"defect": "Al on Zn's site", "site": ["Zn", "1a", 0.497, 0.3434, 0.9973]}, "method": {"name": "r²SCAN supercell at one k-point, searched from several starting structures in PBEsol, corrected for its size, and set against HSE06's band edges", "program": "VASP 6.6.1, with our DFT code for the band edges and the permittivity, and pydefect 0.10.1 for the correction", "known_error": "Twenty donors' levels were 0.15 eV from measured ones on average, but the seven deeper than 0.1 eV were 0.4 off and the worst 1.4; formation energies were 0.5 eV off for Schottky and Frenkel pairs, nearly all in halides, and a like calculation of neutral oxygen vacancies was 0.8 eV off."}, "notes": ["The remaining notes are on the crystal's structure and ground state.", "r²SCAN puts Cu's and Ag's filled d levels too high, so such a compound's gap is typically 0.6 to 1.1 eV too narrow, and can close."], "caution": "Some of these results are doubtful; see the notes after them.", "values": {"host_band_gap_eV": 2.85, "stable_charges": [1, 0], "transition_levels": [{"charges": "+1/0", "above_valence_band_eV": 2.82, "below_conduction_band_eV": 0.04, "kind": "shallow donor"}], "formation_energy_with_fermi_level_at_valence_band_top_eV": {"+1": -1.26, "0": 1.55, "-1": 4.72}, "formation_energy_with_fermi_level_in_mid_gap_eV": 0.16, "growth_for_these_energies": {"favours_the_defect": "most", "chemical_potentials_from_elements_at_0_K_eV": {"Al": -2.06, "Zn": -1.17}, "in_equilibrium_with": ["the phases into which the crystal would decompose, in its place", "elemental Ag", "solid ZnS from the Materials Project", "solid AgGaS₂ from the Materials Project", "solid AgAlS₂ from the Materials Project", "solid ZnGa₂S₄ from the Materials Project"]}}, "structure": {"cell": {"a": 6.339, "b": 6.667, "c": 10.193, "alpha": 70.97, "beta": 90, "gamma": 89.96}, "sites": [["Ag", "1a", 0, 0, 0], ["Ag", "1a", 0.4981, 0.1329, 0.4015], ["Zn", "1a", 0.0056, 0.7866, 0.407], ["Zn", "1a", 0.0064, 0.4077, 0.1982], ["Zn", "1a", 0.497, 0.3434, 0.9973], ["Zn", "1a", 0.5087, 0.9243, 0.8072], ["Zn", "1a", 0.512, 0.5241, 0.6027], ["Zn", "1a", 1.0029, 0.596, 0.8029], ["Ga", "1a", 0.0052, 0.1915, 0.6002], ["Ga", "1a", 0.5057, 0.7268, 0.2027], ["S", "1a", 0.1007, 0.1283, 0.4016], ["S", "1a", 0.1356, 0.5154, 0.6051], ["S", "1a", 0.1349, 0.3567, 1.0011], ["S", "1a", 0.1393, 0.9303, 0.784], ["S", "1a", 0.1457, 0.7206, 0.2161], ["S", "1a", 0.6025, 0.9985, 0.0085], ["S", "1a", 0.6338, 0.6, 0.7976], ["S", "1a", 0.6369, 0.7737, 0.4], ["S", "1a", 0.6377, 0.4181, 0.1877], ["S", "1a", 0.6456, 0.1926, 0.6179]], "relaxed_in": "r²SCAN", "starting_structure": "a calculated one from the Materials Project"}, "ground_state": {"method": "r²SCAN", "program": "our DFT code", "energy_above_hull_meV_per_atom": 13, "magnetic_order": "none"}, "notes_on_the_results": {"notes": ["Charges from +1 to −1 were calculated, in a supercell of 80 atoms whose images lie 12.0 Å apart. There, at one mean-value k-point, away from Γ, VASP relaxed twelve defect structures with PBEsol, and then, with r²SCAN, the best at each charge that the defect held. A relaxation stops, often at its first step in the second functional, once it is predicted to gain under 4 meV more in the first or 8 meV in the second, and that gain is counted. One that runs out of steps may have up to 50 meV left. The size correction (after Kumagai and Oba) uses a static permittivity of 8.5 to 8.9 by axis. Of three sites it is on the one that is lowest at a charge of +1, by 0.10 and 0.21 eV in PBEsol. Its other charges were started only there, and on another site its levels may differ. Of the six sites that Zn has, only three were calculated.", "Aligned by the mean electrostatic potential, HSE06's valence-band top lies 0.48 eV below r²SCAN's, and its conduction-band bottom 0.21 eV above r²SCAN's, whose gap is 2.16 eV with the supercell's settings. Unless it is said below, a deep level stays put while those edges move, so its depth changes by that edge's shift.", "The level (+1/0) is shallow: no deeper state of its electron was found by a search that began in PBEsol, and a hydrogen-like model with a calculated band mass of 0.2 free-electron masses binds it by roughly 0.037 eV. No negative state was found to be stable in the gap (though the crossing (+1/−1) lies only 0.14 eV inside the conduction band).", "At a charge of +1, it has 4 S at 2.24 to 2.29 Å, where Zn had 4 S at 2.30 to 2.36 Å.", "At a charge of −1 it or the atoms near it can rearrange, but the best such structure that was found misses being stable by 0.31 eV where it comes nearest: it has 4 S at 2.20 to 2.61 Å and 1 Ga at 2.66 Å, where Zn had 4 S at 2.30 to 2.36 Å, and lies 0.5 Å off the site, and one S atom has moved 1.1 Å off its site.", "These energies put the crystal 13 meV per atom above its competing phases of other formulas, which is within the functional's error, so it is taken as level with them, which narrows the chemical potentials' range or fixes them.", "With the Fermi level less than 1.26 eV above the valence-band top its energy is below zero, so it would form until it had pushed the Fermi level back.", "Only the nearest neighbours are listed, so longer bonds may be left out. HSE06 often makes so wide a gap too narrow, by a few tenths of an eV or, in the widest, by over 2 eV, so levels may lie further from one edge or both than is given, and one just inside the true gap may be missed. The edges' error also passes into the formation energies of charged states, and of those with a shallow or localised carrier."]}, "run_times": {"this_property": ["Our DFT code, r²SCAN single point (20 atoms, 24 k-points): 15 s on 4 vCPUs (AMD EPYC 9R45).", "Our DFT code, HSE06 single point (20 atoms, 24 k-points): 3.4 min on 16 vCPUs (AMD EPYC).", "Our DFT code, r²SCAN single point with band energies (20 atoms, 75 k-points, bands at 4 k-points): 51 s on 4 vCPUs (AMD EPYC 9R45).", "Our DFT code, r²SCAN DFPT Γ-point phonons, permittivity and Born charges with their ground state (20 atoms, 36 k-points, further k-points of its own for the field's response): 3.8 min on 16 vCPUs (AMD EPYC).", "pydefect, finite-size charge corrections, 14 runs: 2 to 3 s each on 4 vCPUs, summing to 30 s.", "Its runs, timed or not, include those on the perfect crystal, and any on an element, but not those behind its hull of competing phases."]}}